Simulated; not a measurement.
{"formula": "Gd3GaCl3", "space_group": "Pm-3m", "property": "relaxed structure and formation energy", "method": {"name": "r²SCAN+rVV10", "program": "dft"}, "notes": ["A learned potential took the relaxation's first steps, and DFT finished it. No distortion of lower symmetry was looked for, except any that an order of spins or orbitals brings, so the crystal may be unstable against one.", "The hull is built from a list of measured and predicted phases of these elements, in the same method. Most of those were relaxed by a learned potential and then loosely by DFT, which in a few left the potential's cell as it was.", "The states at the Fermi level are averaged over about 0.1 eV.", "Our list of phases has no other structure of this formula, so none was compared.", "Without a U, r²SCAN+rVV10 can turn an insulating oxide or halide with moments into a metal."], "caution": "Some of these results are doubtful; see the notes after them.", "structure": {"cell": {"a": 5.656}, "sites": [["Gd", "3c", 0, 0.5, 0.5], ["Ga", "1b", 0.5, 0.5, 0.5], ["Cl", "3d", 0.5, 0, 0]], "relaxed_in": "r²SCAN+rVV10", "before_relaxation": {"source": "a calculated one from the Alexandria database", "space_group": "Pm-3m", "cell": {"a": 5.728}, "sites": [["Gd", "3c", 0, 0.5, 0.5], ["Ga", "1b", 0.5, 0.5, 0.5], ["Cl", "3d", 0.5, 0, 0]]}}, "values": {"formation_energy_eV_per_atom": -1.776, "energy_above_hull_meV_per_atom": 8, "cohesive_energy_eV_per_atom": 4.61, "band_gap_eV": 0.0, "states_at_fermi_level_per_eV_per_atom": 0.22, "unenhanced_sommerfeld_coefficient_mJ_per_K2_per_mol_of_atoms": 0.51, "density_g_per_cm3": 5.95, "volume_Å3_per_atom": 25.84, "magnetic_order": "antiferromagnetic", "kind_of_order_is_decided_in_this_method": true, "net_moment_μB_per_formula_unit": 0.0, "dimensions_of_bonding": 3, "is_polar": false, "nearest_neighbours_Å": {"Gd–Cl": 2.83, "Gd–Ga": 2.83}, "neighbours": {"Gd": "2 Ga at 2.83 Å and 4 Cl at 2.83 Å", "Ga": "6 Gd at 2.83 Å [octahedron]", "Cl": "4 Gd at 2.83 Å"}, "shortest_distances_of_other_pairs_Å": {"Gd–Gd": 4.0}, "lowest_mixture_of_other_formulas": [{"formula": "GdCl2", "space_group": "R3m", "share_of_atoms": 0.5, "formation_energy_eV_per_atom": -2.429, "structure_is_from": "Alexandria"}, {"formula": "Gd10Ga5Cl4", "space_group": "I4/mcm", "share_of_atoms": 0.452, "formation_energy_eV_per_atom": -1.185, "structure_is_by_analogy": true}, {"formula": "GdGa", "space_group": "Cmcm", "share_of_atoms": 0.048, "formation_energy_eV_per_atom": -0.715, "structure_is_from": "the Materials Project"}], "energy_above_that_mixture_meV_per_atom": 8}, "notes_on_the_results": {"notes": ["Through its 4 Cl, Gd shares corners with 12 Gd (Gd–Cl–Gd 90 to 180°). That count leaves out Ga.", "The formation energy is relative to ferromagnetic hcp Gd, α-Ga and Cl₂ molecules.", "The relaxed crystal is itself among the listed phases, one from Alexandria.", "Its electrons could fill whole bands, but these overlap the next by at least 1.45 eV.", "r²SCAN+rVV10 can choose the wrong magnetic order in a metal."], "on_the_method": {"known_error": "On compounds with a large volume per atom in our tests, it missed measured formation enthalpies by 0.06 eV per atom and volumes by 1.7% on average. Its competing phases and elements may have used any of our builds. Put on one zero, their energies agreed within 0.13 meV per atom in nine of ten, but about one magnetic run in fifty ended in another state."}}, "run_times": {"relaxation_and_ground_state": ["The learned potential PET-OMat, first guess at the structure, which DFT may not use (7 atoms): 10 s on 4 vCPUs (AMD EPYC).", "r²SCAN+rVV10 single point, 4 runs (7 atoms, spin-polarised): from 7 s (256 k-points, light settings) to 14 s (54 k-points) on 4 vCPUs (Intel Xeon), summing to 41 s.", "r²SCAN+rVV10 single point, 4 runs (14 atoms, spin-polarised): from 9 s (128 k-points, light settings) to 26 s (294 k-points) on 16 vCPUs (Intel Xeon), summing to 59 s.", "r²SCAN+rVV10 relaxation (7 atoms, 256 k-points, spin-polarised, 4 steps): 17 s on 16 vCPUs (Intel Xeon).", "r²SCAN+rVV10 single point with band energies (14 atoms, 294 k-points, bands at 72 k-points, spin-polarised): 39 s on 16 vCPUs (Intel Xeon).", "Together these used 34 vCPU-minutes."]}}